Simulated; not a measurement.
{"material": "amorphous SiO₂/largely crystalline HfO₂ with an oxide layer of 50% B and 50% Dy", "family": "dipole layers between amorphous silica and largely crystalline hafnia", "design": {"dopant": "B", "codopant": "Dy", "share": 50}, "added_cations_1e14_per_cm2": {"B": 3.63, "Dy": 3.63}, "method": "Learned potentials made this structure. NEP89 quenched the two films, and PET-MAD relaxed them, and then, with every mass set to 25 u, melted the middle of the stack at 5000 K, held it at 3200 K for 4.5 ps, cooled it to 1400 K in 9 ps and then to 100 K, and relaxed it. r²SCAN in our DFT code at 500 eV (PAW, Γ point, dipole correction) then relaxed it for up to 12 steps, towards 0.12 eV/Å. Atoms tagged 0 stayed where the potentials put them, and those tagged 2 moved as one body. The undoped stacks' and crystalline oxides' values were calculated beforehand in our DFT code, with the same PAW files. A threshold shift is the vacuum step of a blank, which is the same stack with a layer of HfO₂, less this stack's. The learned potential is poor for open 4f shells, so it melted Y in place of Dy, and only the DFT relaxation tells the two apart. There Dy is trivalent, with its 4f electrons held in the core, so their levels are left out of the gap.", "check_against_measurements": "This method missed its check: for six elements, differences between mean shifts were 0.32 V off, where 0.25 was allowed and predicting no change gives 0.44. That supports a large change's direction, and not its size. The other quantities are unchecked. No measured shift was compared for B. Measured with Dy alone, in other stacks: about −0.25 V from a 1 nm cap, of which an unknown share reached the interface (Van Elshocht et al., Journal of Vacuum Science and Technology B 27, 209, 2009).", "limits": "There is no silicon channel, gate metal or fixed charge, and the layer was put at the interface by hand. The potentials have no explicit long-range electrostatics. PET-MAD's energies favour large dipoles more than r²SCAN's do, so it probably exaggerates differences between layers. The slab's free faces can set its gap. The melt's height is fixed by an assumed volume for each oxide, which the added thickness mostly repeats.", "note": "This is one small glass. Its step scatters from glass to glass by 0.6 to 1.2 V, depending on the layer, so only the mean of many is a prediction. A state's shares are as our DFT code divides it among the atoms, and another division would give other shares.", "caution": "Some of these results are doubtful; see the notes after them.", "zero_of_the_shifts": "The blank only adds HfO₂ to HfO₂, which should shift nothing, yet its vacuum step lies 0.26 ± 0.05 V from that of the stack with no layer, for an unknown cause. So the zero of these shifts is unsure by about that much, and those from the blank were mostly more negative than the measured ones.", "threshold_shift_of_all_cells_V": {"mean": -0.361, "standard_error": 0.077, "cells": 128, "mean_from_the_stack_with_no_layer": -0.097}, "r2SCAN": {"vacuum_step_hafnia_less_silica_eV": -0.89, "slab_gap_eV": 4.448, "highest_filled_state_shares": {"O": 0.96, "Si": 0.0, "Hf": 0.04, "Dy": 0.0, "B": 0.0}, "lowest_empty_state_shares": {"O": 0.39, "Si": 0.0, "Hf": 0.6, "Dy": 0.01, "B": 0.0}, "threshold_shift_V": -0.951, "largest_force_left_eV_per_angstrom": 0.115, "dopants": {"B": {"effective_coordination_number": 2.95, "oxygen_bond_angstrom": 1.376, "share_of_its_oxygens_on_Si": 0.33, "share_of_its_oxygens_on_Hf": 0.67}, "Dy": {"effective_coordination_number": 5.0, "oxygen_bond_angstrom": 2.252, "share_of_its_oxygens_on_Si": 0.25, "share_of_its_oxygens_on_Hf": 0.8}}, "Si_O_Si_bridges": 43, "oxygens_on_one_Si": 10, "O_O_bonds": 0}, "structure_from_the_learned_potentials": {"cell_angstrom": [10.5, 10.5, 29.0], "elements": "O Si O Si O O Si Si O Si O Si O O O O Si O O O O Si Si O O O Si O O O O O Si O O O O Si O O O O Si O O Si Si Si O O O Si O O Si O O O O O O Si Si O O O O O Si Si Si Si O Hf O O Hf O O O Hf Hf O O O Hf O Hf O Hf O O Hf O O O O Hf O O O O O Hf Hf O O Hf Hf O O Hf Hf O Hf O O Hf O O O O O O O O Hf O Hf O Hf O O O O O O Hf O O O Hf Hf Hf O Dy O B O O O O O Dy Dy O B O O O Dy O B B", "tags": "00111000011111000101011110011001010101110110101111110011011000000000001111222222211212111121222212111111212122222222212111122221112212121111211111111111111111111111", "positions_angstrom": [[10.264, 2.8, 5.42], [2.263, 7.018, 6.964], [5.859, 5.365, 12.374], [4.824, 10.137, 10.682], [4.09, 8.802, 10.113], [3.798, 2.827, 8.209], [10.419, 5.594, 7.46], [8.931, 3.667, 5.929], [3.517, 6.931, 5.961], [6.563, 6.416, 13.415], [6.39, 2.016, 9.128], [4.81, 2.412, 9.48], [8.842, 4.291, 12.104], [7.141, 10.301, 13.474], [2.628, 7.058, 8.545], [5.298, 7.05, 7.785], [6.586, 6.3, 8.377], [0.229, 0.334, 10.793], [7.691, 7.498, 8.442], [0.295, 5.921, 12.329], [1.378, 5.684, 6.781], [0.836, 0.978, 12.151], [1.313, 7.193, 12.594], [8.631, 0.307, 8.908], [9.162, 2.66, 9.983], [4.754, 1.205, 6.268], [3.985, 2.627, 6.605], [6.464, 10.243, 10.552], [2.415, 0.693, 12.334], [5.816, 10.239, 8.239], [1.142, 0.468, 6.05], [0.307, 8.315, 13.148], [9.658, 3.0, 8.49], [4.19, 1.041, 10.118], [2.437, 2.69, 6.057], [6.357, 2.425, 14.131], [10.167, 6.987, 8.236], [9.225, 5.858, 12.018], [6.382, 5.674, 9.835], [5.834, 7.852, 13.305], [7.506, 3.908, 5.143], [1.936, 7.644, 11.123], [6.982, 0.465, 9.166], [3.308, 9.922, 7.36], [0.351, 2.531, 12.032], [5.055, 7.336, 6.198], [10.164, 10.159, 9.432], [9.064, 7.398, 9.321], [8.904, 6.364, 10.526], [8.297, 1.839, 12.346], [9.589, 8.756, 9.953], [5.24, 5.199, 10.875], [1.452, 8.335, 6.456], [1.031, 9.946, 8.457], [3.15, 7.44, 10.065], [4.843, 3.652, 10.534], [5.306, 8.948, 5.974], [3.975, 6.159, 10.623], [8.192, 6.62, 13.06], [5.923, 6.235, 5.332], [10.247, 4.506, 8.642], [1.723, 9.815, 7.035], [6.281, 4.722, 5.904], [6.855, 5.044, 7.393], [4.933, 3.802, 5.976], [8.547, 2.899, 7.312], [9.44, 5.187, 6.239], [0.447, 2.175, 7.905], [0.943, 2.064, 6.335], [4.836, 10.209, 6.933], [7.549, 1.348, 13.693], [9.309, 2.85, 11.586], [5.726, 3.029, 18.839], [0.82, 9.212, 17.484], [0.646, 6.362, 23.794], [0.641, 8.804, 23.856], [9.396, 2.416, 23.433], [2.392, 6.411, 21.835], [4.142, 6.361, 23.792], [2.393, 1.164, 21.851], [2.392, 7.657, 23.424], [4.248, 3.86, 17.742], [0.618, 10.47, 20.192], [9.392, 9.136, 22.042], [0.189, 0.455, 13.563], [5.895, 2.416, 23.433], [4.202, 0.32, 20.083], [6.124, 1.286, 19.792], [0.473, 10.203, 15.705], [2.45, 6.289, 19.507], [5.89, 6.415, 21.835], [2.988, 2.72, 18.675], [0.645, 4.998, 22.317], [2.393, 3.882, 22.036], [7.644, 8.804, 23.857], [0.644, 3.56, 23.852], [7.662, 10.478, 20.272], [9.393, 7.66, 23.426], [9.976, 7.946, 16.409], [3.503, 10.126, 14.295], [6.287, 7.916, 18.453], [4.959, 8.151, 16.002], [0.899, 4.845, 20.029], [7.624, 0.529, 16.795], [4.143, 10.25, 22.333], [0.345, 5.127, 15.945], [9.396, 6.412, 21.839], [10.183, 6.211, 17.368], [7.644, 10.252, 22.336], [5.895, 3.886, 22.038], [7.645, 1.118, 23.81], [2.394, 2.414, 23.434], [0.643, 10.25, 22.334], [9.397, 3.882, 22.034], [7.647, 4.998, 22.315], [0.647, 1.117, 23.81], [4.141, 8.802, 23.854], [9.373, 0.977, 19.77], [4.145, 1.116, 23.809], [7.911, 2.601, 17.016], [4.119, 5.16, 20.116], [0.425, 2.494, 19.64], [7.97, 2.465, 19.722], [5.894, 9.14, 22.046], [7.647, 3.561, 23.848], [5.894, 1.168, 21.851], [5.893, 7.658, 23.424], [7.438, 9.039, 15.869], [6.773, 7.193, 16.636], [9.851, 4.177, 18.344], [4.143, 4.998, 22.317], [2.392, 9.137, 22.043], [7.362, 5.274, 20.1], [9.394, 1.163, 21.853], [3.869, 7.692, 19.485], [7.642, 6.364, 23.788], [0.839, 7.37, 18.674], [2.304, 1.21, 19.71], [2.297, 10.457, 18.17], [9.313, 0.129, 17.892], [4.143, 3.559, 23.85], [7.526, 4.071, 18.476], [5.493, 9.473, 14.383], [5.699, 6.457, 19.702], [4.567, 10.177, 12.315], [4.277, 9.298, 18.038], [5.789, 5.384, 17.869], [3.391, 0.009, 13.013], [6.473, 6.006, 14.981], [2.458, 6.802, 13.657], [5.727, 0.776, 15.636], [4.845, 3.019, 15.99], [0.894, 2.026, 15.288], [3.152, 6.793, 15.624], [9.421, 9.099, 14.45], [8.222, 5.841, 17.291], [5.588, 2.125, 15.27], [2.952, 5.509, 17.623], [8.572, 1.22, 14.986], [2.426, 8.354, 16.775], [9.827, 3.222, 15.993], [6.121, 0.235, 18.099], [0.612, 0.79, 14.892], [0.243, 3.831, 19.366]]}, "structure_after_r2SCAN": {"cell_angstrom": [10.5, 10.5, 29.0], "elements": "O Si O Si O O Si Si O Si O Si O O O O Si O O O O Si Si O O O Si O O O O O Si O O O O Si O O O O Si O O Si Si Si O O O Si O O Si O O O O O O Si Si O O O O O Si Si Si Si O Hf O O Hf O O O Hf Hf O O O Hf O Hf O Hf O O Hf O O O O Hf O O O O O Hf Hf O O Hf Hf O O Hf Hf O Hf O O Hf O O O O O O O O Hf O Hf O Hf O O O O O O Hf O O O Hf Hf Hf O Dy O B O O O O O Dy Dy O B O O O Dy O B B", "tags": "00111000011111000101011110011001010101110110101111110011011000000000001111222222211212111121222212111111212122222222212111122221112212121111211111111111111111111111", "positions_angstrom": [[10.264, 2.8, 5.42], [2.263, 7.018, 6.964], [5.807, 5.26, 12.316], [4.778, 10.12, 10.656], [4.058, 8.773, 10.11], [3.798, 2.827, 8.209], [10.419, 5.594, 7.46], [8.931, 3.667, 5.929], [3.517, 6.931, 5.961], [6.449, 6.364, 13.313], [6.372, 2.007, 9.15], [4.784, 2.386, 9.474], [8.684, 4.26, 12.064], [6.993, 10.184, 13.272], [2.628, 7.058, 8.545], [5.298, 7.05, 7.785], [6.586, 6.3, 8.377], [0.194, 0.4, 10.708], [7.691, 7.498, 8.442], [0.224, 5.798, 12.229], [1.378, 5.684, 6.781], [0.737, 0.988, 12.105], [1.166, 7.134, 12.478], [8.601, 0.292, 8.885], [9.127, 2.659, 9.952], [4.754, 1.205, 6.268], [3.985, 2.627, 6.605], [6.419, 10.222, 10.546], [2.324, 0.77, 12.284], [5.816, 10.239, 8.239], [1.142, 0.468, 6.05], [0.067, 8.194, 12.943], [9.658, 3.0, 8.49], [4.146, 1.008, 10.067], [2.437, 2.69, 6.057], [6.181, 2.334, 13.859], [10.167, 6.987, 8.236], [9.137, 5.81, 11.993], [6.324, 5.656, 9.813], [5.708, 7.777, 13.111], [7.506, 3.908, 5.143], [1.844, 7.619, 11.047], [6.962, 0.458, 9.178], [3.308, 9.922, 7.36], [0.213, 2.532, 12.072], [5.055, 7.336, 6.198], [10.141, 10.156, 9.396], [9.061, 7.396, 9.32], [8.836, 6.365, 10.512], [8.166, 1.76, 12.177], [9.584, 8.758, 9.943], [5.176, 5.158, 10.832], [1.452, 8.335, 6.456], [1.031, 9.946, 8.457], [3.112, 7.421, 10.065], [4.774, 3.617, 10.519], [5.306, 8.948, 5.974], [3.918, 6.135, 10.63], [8.098, 6.59, 13.031], [5.923, 6.235, 5.332], [10.247, 4.506, 8.642], [1.723, 9.815, 7.035], [6.281, 4.722, 5.904], [6.855, 5.044, 7.393], [4.933, 3.802, 5.976], [8.547, 2.899, 7.312], [9.44, 5.187, 6.239], [0.447, 2.175, 7.905], [0.943, 2.064, 6.335], [4.836, 10.209, 6.933], [7.376, 1.238, 13.482], [9.194, 2.834, 11.552], [5.368, 2.825, 18.54], [0.499, 8.959, 17.281], [0.271, 6.091, 23.476], [0.266, 8.533, 23.537], [9.02, 2.145, 23.114], [2.016, 6.14, 21.517], [3.766, 6.09, 23.474], [2.018, 0.893, 21.533], [2.017, 7.386, 23.106], [3.898, 3.644, 17.446], [0.256, 10.184, 19.842], [9.017, 8.865, 21.724], [0.063, 0.315, 13.419], [5.519, 2.145, 23.115], [3.839, 0.076, 19.767], [5.772, 1.073, 19.488], [0.215, 9.899, 15.493], [2.087, 6.037, 19.219], [5.514, 6.144, 21.516], [2.636, 2.467, 18.333], [0.27, 4.728, 21.999], [2.017, 3.611, 21.718], [7.268, 8.533, 23.539], [0.268, 3.29, 23.534], [7.298, 10.241, 19.951], [9.017, 7.389, 23.107], [9.515, 7.751, 16.18], [3.271, 9.984, 14.177], [5.972, 7.744, 18.275], [4.728, 8.055, 15.828], [0.547, 4.589, 19.732], [7.298, 0.433, 16.543], [3.768, 9.979, 22.015], [-0.165, 4.903, 15.554], [9.02, 6.141, 21.52], [9.831, 5.984, 17.041], [7.269, 9.981, 22.017], [5.519, 3.615, 21.72], [7.269, 0.848, 23.492], [2.018, 2.143, 23.115], [0.268, 9.98, 22.016], [9.021, 3.611, 21.716], [7.271, 4.727, 21.996], [0.271, 0.846, 23.492], [3.766, 8.531, 23.535], [9.016, 0.736, 19.467], [3.769, 0.845, 23.491], [7.547, 2.482, 16.686], [3.747, 4.896, 19.802], [0.088, 2.243, 19.337], [7.619, 2.212, 19.349], [5.519, 8.869, 21.728], [7.271, 3.29, 23.53], [5.518, 0.897, 21.533], [5.517, 7.387, 23.106], [7.129, 8.982, 15.624], [6.591, 7.161, 16.476], [9.568, 3.919, 18.0], [3.767, 4.727, 21.998], [2.017, 8.866, 21.724], [6.984, 5.003, 19.828], [9.019, 0.892, 21.534], [3.517, 7.432, 19.198], [7.266, 6.092, 23.47], [0.474, 7.103, 18.39], [1.944, 0.977, 19.39], [1.961, 10.234, 17.864], [8.996, -0.016, 17.573], [3.767, 3.288, 23.531], [7.152, 3.884, 18.165], [5.303, 9.376, 14.212], [5.327, 6.221, 19.416], [4.457, 10.205, 12.271], [3.934, 9.095, 17.809], [5.414, 5.199, 17.588], [3.237, -0.004, 12.945], [6.28, 5.959, 14.862], [2.304, 6.786, 13.55], [5.487, 0.712, 15.341], [4.57, 2.929, 15.657], [0.748, 1.732, 15.267], [3.058, 6.602, 15.464], [9.119, 8.976, 14.196], [7.879, 5.698, 17.186], [5.364, 2.06, 14.967], [2.565, 5.257, 17.333], [8.394, 1.084, 14.774], [2.113, 8.07, 16.585], [9.603, 2.925, 15.81], [5.763, 0.053, 17.793], [0.448, 0.537, 14.775], [-0.082, 3.578, 19.05]]}, "notes_on_the_results": {"known_limit": "Where our DFT code holds a lanthanide's 4f shell in the core, it uses pslibrary's PAW files with an added f projector. That projector was set by agreement with VASP, so a repeat in VASP isn't wholly independent. "}, "run_times": ["melt and quench of 2 cells with the learned potential PET-MAD, 64 runs (164 atoms): 2,063 to 5,415 s each on 4 vCPUs (AMD EPYC, Intel Xeon).", "r²SCAN relaxation in our DFT code, 128 runs (164 atoms): 121 to 945 s each on 16 vCPUs (AMD EPYC, Intel Xeon).", "HSE06 single point in our DFT code, 4 runs (164 atoms): 488 to 1,310 s each on 16 vCPUs (AMD EPYC, Intel Xeon)."]}